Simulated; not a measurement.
{"formula": "Ge2As2Te5", "space_group": "P-3m1", "property": "infrared spectrum", "method": {"name": "r²SCAN+rVV10, from the harmonic vibrations at Γ and the Born charges, with the response to a field in r²SCAN", "program": "dft", "known_error": "In our tests of r²SCAN on 200 measured infrared and Raman lines of 41 crystals, half of the frequencies were within 1.6% and nine in ten within 7%, soft ones worst, but no intensity was compared with a measurement."}, "notes": ["By symmetry, the optical modes are 4A1g + 4Eg, seen in Raman spectra alone; and 4A2u + 4Eu, seen in infrared spectra alone.", "The remaining notes are on the crystal's structure and ground state.", "The ground state's two gaps alone don't show whether spin–orbit coupling has inverted the bands.", "With spin–orbit coupling a gap in r²SCAN+rVV10 is usually too narrow, unless the bands are inverted, so it needn't be nearer the real one than the gap without."], "caution": "Some of these results are doubtful; see the notes after them.", "values": {"infrared_active_lines": 8, "strongest_line_cm-1": null}, "structure": {"cell": {"a": 4.117, "c": 16.741}, "sites": [["Ge", "2d", "1/3", "2/3", 0.1053], ["As", "2c", 0, 0, 0.3181], ["Te", "1a", 0, 0, 0], ["Te", "2d", "1/3", "2/3", 0.4101], ["Te", "2d", "1/3", "2/3", 0.7925]], "relaxed_in": "r²SCAN+rVV10", "starting_structure": "a calculated one from the Materials Project"}, "ground_state": {"method": "r²SCAN+rVV10", "program": "dft", "energy_above_hull_meV_per_atom": 30, "magnetic_order": "none"}, "notes_on_the_results": {"notes": ["The response to a field didn't converge with the k-points. The DFT code puts the error of ε∞ at 19. So the spectrum's numbers are only as calculated, and the instability is unsure too. None but the number of lines counts as a value.", "Of the other modes, the infrared spectrum allows those at 57, 72, 109, 120, 126 and 189 cm⁻¹, and forbids those at 27, 47, 85, 98, 107, 125 and 168 cm⁻¹.", "The mode at 79i cm⁻¹ would give the strongest line if its frequency were real.", "The Born charges, as means over directions and each element's atoms, are 8.33 for Ge, 10.22 for As and −7.42 for Te.", "An imaginary frequency means that in r²SCAN+rVV10 the crystal would distort along that vibration. Moving the atoms along the vibration at 79i cm⁻¹ would lower the space group to Cm or C2, or further, depending on how its components are combined.", "The lines are at their harmonic, transverse frequencies, and a negative one is imaginary. Stability away from Γ wasn't calculated. Only some are described one by one, mostly the strongest. Intensities are areas, averaged over directions and for a mole of the formula as it's written. A relative one has the largest as 100, and is null where symmetry forbids the line. Brackets give the direction of the field that is absorbed. Only the main shares of the kinetic energy are given.", "Spin–orbit coupling may invert the bands, and these values, which leave it out, could then be far off.", "The remaining notes are on the crystal's structure and ground state.", "In r²SCAN+rVV10, a gap as narrow as this crystal's is often half the real one, or less."]}, "run_times": {"this_property": ["r²SCAN+rVV10 finite-difference Γ-point phonons with their ground state (9 atoms, 225 k-points): 2.5 min on 16 vCPUs (AMD EPYC).", "r²SCAN DFPT permittivity and Born charges with their ground state (9 atoms, 225 k-points, 1,024-point k-mesh for the field's response in a reduced basis): 5.2 min on 16 vCPUs (AMD EPYC).", "r²SCAN DFPT permittivity and Born charges with their ground state (9 atoms, 784 k-points, 2,904-point k-mesh for the field's response in a reduced basis): 6.1 min on 32 vCPUs (AMD EPYC).", "Together these used 5.3 vCPU-hours."]}}